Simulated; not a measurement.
{"formula": "Ca2Pd3Ga9", "space_group": "C2/c", "property": "Bader charges", "method": {"name": "r²SCAN, with Bader's analysis of the density", "program": "our DFT code", "known_error": "In our tests on over 100 crystals, our DFT code's and VASP's mean charges of an element differed by 0.01 e in the median, and by about 0.3 e at most, in perchlorates, where our DFT code's match a calculation with all the electrons."}, "notes": ["Sites are numbered by element in the order of the structure's list, and are given only where an element's atoms differ by 0.05 e or more.", "A Bader charge is not an oxidation state: in a salt it's usually smaller, and in an alloy it also counts how the atoms share the space.", "Our own script averages the atoms' charges, and gives any maximum of the density on a bond between two like atoms of a non-metal or metalloid to those atoms.", "Electrons between the atoms, as in an electride, count as an atom's unless the density has a maximum there."], "values": {"mean_charges_e": {"Ca": 1.32, "Pd": -0.95, "Ga": 0.02}, "charges_of_unlike_sites_e": {"Ga1": 0.02, "Ga2": 0.01, "Ga3": 0.01, "Ga4": 0.08, "Ga5": -0.01}, "mean_basin_volumes_Å3": {"Ca": 13.2, "Pd": 20.3, "Ga": 17.0}}, "structure": {"cell": {"a": 13.207, "b": 7.611, "c": 10.528, "beta": 114.86}, "sites": [["Ca", "8f", 0.1671, 0.0834, 0.2504], ["Pd", "4c", 0.25, 0.25, 0], ["Pd", "8f", 0.0842, 0.2466, 0.5001], ["Ga", "4e", 0, 0.3784, 0.25], ["Ga", "8f", 0.0577, 0.0841, 0.9222], ["Ga", "8f", 0.1022, 0.3154, 0.7489], ["Ga", "8f", 0.1068, 0.4164, 0.0702], ["Ga", "8f", 0.2234, 0.4171, 0.4214]], "relaxed_in": "r²SCAN", "starting_structure": "a calculated one from the Alexandria database"}, "ground_state": {"method": "r²SCAN", "program": "our DFT code", "energy_above_hull_meV_per_atom": 0, "magnetic_order": "none"}, "run_times": {"this_property": ["Our DFT code, r²SCAN single point with Bader charges (28 atoms, 200 k-points): 81 s on 16 vCPUs (Intel Xeon)."]}}